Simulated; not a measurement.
{"formula": "Ag3SF", "space_group": "R3", "property": "electric field gradients and quadrupole couplings", "method": {"name": "r²SCAN", "program": "dft", "known_error": "In our tests on 74 crystals, 83 quadrupole couplings of various elements lay typically 10% from the measured ones, and within 25% four times in five, though small ones can be far off."}, "notes": ["The gradients are for atoms at rest. Vzz is the tensor's principal value of largest size. A coupling is the size of eQVzz/h, for the isotope's tabulated quadrupole moment Q (Stone, IAEA, INDC(NDS)-0833, 2021).", "The remaining notes are on the crystal's structure and ground state.", "r²SCAN puts Cu's and Ag's filled d levels too high, so such a compound's gap is typically 0.6 to 1.1 eV too narrow, and can close."], "caution": "The crystal's structure or ground state is in some doubt; see the notes after the results.", "values": {"sites": {"Ag": {"Vzz_1e21_V_per_m2": 13.4, "asymmetry": 0.44}, "S": {"Vzz_1e21_V_per_m2": 3.53, "asymmetry": 0.0, "Vzz_axis": "along c", "isotope": "33S", "quadrupole_coupling_size_MHz": 5.93, "highest_NQR_line_MHz": 2.96}, "F": {"Vzz_1e21_V_per_m2": -4.85, "asymmetry": 0.0}}}, "structure": {"cell": {"a": 6.124, "c": 8.911}, "sites": [["Ag", "9b", 0.0073, 0.2827, 0], ["S", "3a", 0, 0, 0.2002], ["F", "3a", 0, 0, 0.6123]], "relaxed_in": "r²SCAN", "starting_structure": "a calculated one, made by putting other elements into a structure from the Materials Project or the Crystallography Open Database and relaxing it with the learned potential PET-OMat"}, "ground_state": {"method": "r²SCAN", "program": "dft", "energy_above_hull_meV_per_atom": 27, "magnetic_order": "none"}, "notes_on_the_results": {"notes": ["By Löwdin's projections, S's p orbital along the axis of Vzz holds 1.58 electrons, and the two across it 1.66 each on average. These counts move charge from anions to cations, so they compare only between sites with like neighbours, and to about 0.03 electron. In our tests an imbalance of under 0.2 electron followed the gradient poorly.", "The remaining notes are on the crystal's structure and ground state.", "The crystal's relaxation moved far from the starting structure.", "Another structure of this formula, one from Alexandria in space group P2_1/c, lies 20 meV per atom below the crystal."]}, "run_times": {"this_property": ["r²SCAN single point with electric field gradients (5 atoms, 432 k-points): 11 s on 4 vCPUs (AMD EPYC).", "r²SCAN single point (5 atoms, 432 k-points): 14 s on 4 vCPUs (AMD EPYC).", "Together these used 1.7 vCPU-minutes."]}}